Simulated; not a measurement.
{"formula": "NaAg2AlF8", "space_group": "C2/m", "property": "effective masses", "method": {"name": "r²SCAN without spin–orbit coupling or phonons, as the bare bands' conductivity masses, averaged over each edge's carriers at 300 K", "program": "The DFT code and BoltzTraP2 26.3.1"}, "notes": ["A carrier's mass is the harmonic mean over directions.", "The distance to the next band is the least at one k-point, among the states within 0.1 eV of the edge.", "The masses are averaged over magnetic domains.", "The moments are held in their order, which a real crystal may have lost at 300 K. Another order, even of nearly the same energy, can halve or double a heavy mass.", "Values are capped at 50 mₑ. A heavier mass is only rough, and the interpolation's noise can make it far too light.", "The remaining notes are on the crystal's structure and ground state.", "r²SCAN can choose the wrong magnetic order, or give one to a crystal that really has none."], "caution": "Some of these results are doubtful; see the notes after them.", "structure": {"cell": {"a": 7.07, "b": 6.788, "c": 6.688, "beta": 95.34}, "sites": [["Na", "2a", 0, 0, 0], ["Ag", "4i", 0.4781, 0, 0.7384], ["Al", "2c", 0, 0, 0.5], ["F", "4i", 0.2587, 0, 0.5057], ["F", "4i", 0.3123, 0, 0.0334], ["F", "8j", 0.0114, 0.1813, 0.6991]], "relaxed_in": "r²SCAN", "starting_structure": "a calculated one from the Alexandria database"}, "values": {"electron_mass_mₑ": 16, "electron_masses_by_direction_mₑ": {"along [101]": 7.8, "along b": 25, "at 4° from [10−1]": "over 50"}, "electron_density_of_states_mass_mₑ": 16, "effective_density_of_conduction_states_at_300_K_per_cm3": 1.6e+21, "distance_to_the_next_conduction_band_of_its_spin_eV": 0.01, "hole_mass_mₑ": 7.3, "hole_masses_by_direction_mₑ": {"along b": 3.3, "at 8° from the normal to the ab plane": 12, "at 8° from a": "over 50"}, "hole_density_of_states_mass_mₑ": 11, "effective_density_of_valence_states_at_300_K_per_cm3": 9.5e+20, "distance_to_the_next_valence_band_of_its_spin_eV": 0.03}, "ground_state": {"method": "r²SCAN", "program": "dft", "energy_above_hull_meV_per_atom": 51, "magnetic_order": "antiferromagnetic"}, "notes_on_the_results": {"notes": ["Electrons: 7.80 mₑ along [101], 25.3 along b and 61 at 4° from [10−1], with a harmonic mean of 16.3. Their density-of-states mass, with all bands and valleys, is 16.1 mₑ. At the edge's own wavevector, the next band of its spin lies 0.14 eV higher. Among the states within 0.1 eV of the edge, that vertical distance falls to about 0.01 eV.", "Holes: 3.30 mₑ along b, 11.5 at 8° from the normal to the ab plane and 53 at 8° from a, with a harmonic mean of 7.33. Their density-of-states mass, with all bands and valleys, is 11.3 mₑ. At the edge's own wavevector, the next band of its spin lies 0.24 eV lower. Among the states within 0.1 eV of the edge, that vertical distance falls to about 0.03 eV.", "The gap of these bands, 1.15 eV, is well under HSE06's, 2.94, so their edges may be other states than the real ones, or have other shapes.", "The magnetic cell is twice as large as the crystal's primitive cell. That folds the bands, so the next band can be the same one, brought from another wavevector.", "The remaining notes are on the crystal's structure and ground state.", "Without a U, the gap in r²SCAN of a compound with moments on an open d shell can be several times too narrow."], "on_the_method": {"known_error": "We have no test on magnets or on bands as narrow as its electrons' and holes', whose masses depend strongly on the functional, and whose real carriers often hop as small polarons."}}, "run_times": {"this_property": ["r²SCAN single point with band energies, 6 runs (24 atoms, 128 k-points, spin-polarised): from 10 s (bands at 2 k-points) to 1.8 min (bands at 320 k-points) on 16 vCPUs, summing to 4.5 min.", "BoltzTraP2, band interpolation and Boltzmann transport (24 atoms, 12 bands, 527 irreducible k-points): 13 s on 4 vCPUs (AMD EPYC).", "Together these used 73 vCPU-minutes."]}}